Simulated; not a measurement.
{"formula": "C4H12N6O3", "space_group": "P-1", "property": "electric field gradients and quadrupole couplings", "method": {"name": "r²SCAN+rVV10", "program": "dft", "known_error": "In our tests on 74 crystals, 83 quadrupole couplings of various elements lay typically 10% from the measured ones, and within 25% four times in five, though small ones can be far off."}, "notes": ["The gradients are for atoms at rest. Vzz is the tensor's principal value of largest size. A coupling is the size of eQVzz/h, for the isotope's tabulated quadrupole moment Q (Stone, IAEA, INDC(NDS)-0833, 2021). A site's number counts its element's sites in the structure's order.", "Our tests had no ²H, and no ¹⁴N in a molecule. Where water or a CH₃, NH₃ or NH₄ group turns, a measured coupling is an average, and can be far smaller.", "The remaining notes are on the crystal's structure and ground state.", "In a crystal of molecules, the gap in r²SCAN+rVV10 was typically 35 to 45% narrower than by G₀W₀ in our tests."], "caution": "Some of these results are doubtful; see the notes after them.", "values": {"sites": {"C1": {"Vzz_1e21_V_per_m2": 3.36, "asymmetry": 0.21}, "C2": {"Vzz_1e21_V_per_m2": 3.39, "asymmetry": 0.13}, "C3": {"Vzz_1e21_V_per_m2": 2.35, "asymmetry": 0.29}, "C4": {"Vzz_1e21_V_per_m2": 2.92, "asymmetry": 0.26}, "H1": {"Vzz_1e21_V_per_m2": 2.69, "asymmetry": 0.07, "isotope": "2H", "quadrupole_coupling_size_MHz": 0.186, "highest_NQR_line_MHz": 0.143}, "H2": {"Vzz_1e21_V_per_m2": 2.74, "asymmetry": 0.06, "isotope": "2H", "quadrupole_coupling_size_MHz": 0.189, "highest_NQR_line_MHz": 0.145}, "H3": {"Vzz_1e21_V_per_m2": 2.69, "asymmetry": 0.05, "isotope": "2H", "quadrupole_coupling_size_MHz": 0.186, "highest_NQR_line_MHz": 0.142}, "H4": {"Vzz_1e21_V_per_m2": 3.47, "asymmetry": 0.19, "isotope": "2H", "quadrupole_coupling_size_MHz": 0.24, "highest_NQR_line_MHz": 0.191}, "H5": {"Vzz_1e21_V_per_m2": 2.73, "asymmetry": 0.08, "isotope": "2H", "quadrupole_coupling_size_MHz": 0.189, "highest_NQR_line_MHz": 0.145}, "H6": {"Vzz_1e21_V_per_m2": 3.15, "asymmetry": 0.21, "isotope": "2H", "quadrupole_coupling_size_MHz": 0.218, "highest_NQR_line_MHz": 0.175}, "H7": {"Vzz_1e21_V_per_m2": 2.67, "asymmetry": 0.09, "isotope": "2H", "quadrupole_coupling_size_MHz": 0.184, "highest_NQR_line_MHz": 0.142}, "H8": {"Vzz_1e21_V_per_m2": 3.22, "asymmetry": 0.2, "isotope": "2H", "quadrupole_coupling_size_MHz": 0.223, "highest_NQR_line_MHz": 0.178}, "H9": {"Vzz_1e21_V_per_m2": 2.76, "asymmetry": 0.07, "isotope": "2H", "quadrupole_coupling_size_MHz": 0.191, "highest_NQR_line_MHz": 0.146}, "H10": {"Vzz_1e21_V_per_m2": 3.28, "asymmetry": 0.2, "isotope": "2H", "quadrupole_coupling_size_MHz": 0.227, "highest_NQR_line_MHz": 0.181}, "H11": {"Vzz_1e21_V_per_m2": 3.35, "asymmetry": 0.2, "isotope": "2H", "quadrupole_coupling_size_MHz": 0.232, "highest_NQR_line_MHz": 0.186}, "H12": {"Vzz_1e21_V_per_m2": 2.92, "asymmetry": 0.22, "isotope": "2H", "quadrupole_coupling_size_MHz": 0.202, "highest_NQR_line_MHz": 0.162}, "O1": {"Vzz_1e21_V_per_m2": 21.6, "asymmetry": 0.82, "isotope": "17O", "quadrupole_coupling_size_MHz": 13.4, "highest_NQR_line_MHz": 3.65}, "O2": {"Vzz_1e21_V_per_m2": -21.1, "asymmetry": 0.97, "isotope": "17O", "quadrupole_coupling_size_MHz": 13.0, "highest_NQR_line_MHz": 3.47}, "O3": {"Vzz_1e21_V_per_m2": 22.2, "asymmetry": 0.67, "isotope": "17O", "quadrupole_coupling_size_MHz": 13.7, "highest_NQR_line_MHz": 3.83}, "N1": {"Vzz_1e21_V_per_m2": 0.51, "asymmetry": 0.2, "Vzz_axis": "at 78° to its shortest bond (to O)", "isotope": "14N", "quadrupole_coupling_size_MHz": 0.254, "highest_NQR_line_MHz": 0.203}, "N2": {"Vzz_1e21_V_per_m2": -8.14, "asymmetry": 0.32, "Vzz_axis": "at 85° to the line to its nearest atom, an H", "isotope": "14N", "quadrupole_coupling_size_MHz": 4.02, "highest_NQR_line_MHz": 3.34}, "N3": {"Vzz_1e21_V_per_m2": -9.44, "asymmetry": 0.04, "Vzz_axis": "at 87° to its shortest bond (to C)", "isotope": "14N", "quadrupole_coupling_size_MHz": 4.67, "highest_NQR_line_MHz": 3.54}, "N4": {"Vzz_1e21_V_per_m2": 7.41, "asymmetry": 0.16, "Vzz_axis": "at 29° to its shortest bond (to C)", "isotope": "14N", "quadrupole_coupling_size_MHz": 3.66, "highest_NQR_line_MHz": 2.89}, "N5": {"Vzz_1e21_V_per_m2": -7.65, "asymmetry": 0.35, "Vzz_axis": "at 85° to the line to its nearest atom, an H", "isotope": "14N", "quadrupole_coupling_size_MHz": 3.78, "highest_NQR_line_MHz": 3.17}, "N6": {"Vzz_1e21_V_per_m2": -7.19, "asymmetry": 0.4, "Vzz_axis": "at 89° to the line to its nearest atom, an H", "isotope": "14N", "quadrupole_coupling_size_MHz": 3.55, "highest_NQR_line_MHz": 3.02}}}, "structure": {"cell": {"a": 6.997, "b": 7.465, "c": 8.686, "alpha": 77.51, "beta": 73.39, "gamma": 85.83}, "sites": [["C", "2i", 0.1167, 0.3915, 0.2809], ["C", "2i", 0.2544, 0.5573, 0.9943], ["C", "2i", 0.3185, 0.6645, 0.2194], ["C", "2i", 0.3367, 0.7546, 0.4565], ["H", "2i", -0.0393, 0.4237, 0.2836], ["H", "2i", 0.133, 0.3791, 0.4035], ["H", "2i", 0.1381, 0.6506, 0.9614], ["H", "2i", 0.1339, 0.9215, 0.3687], ["H", "2i", 0.158, 0.262, 0.2399], ["H", "2i", 0.2111, 0.9952, 0.519], ["H", "2i", 0.2368, 0.423, 0.9705], ["H", "2i", 0.3372, 0.8659, 0.0102], ["H", "2i", 0.3999, 0.6107, 0.9191], ["H", "2i", 0.4114, 0.8134, 0.6488], ["H", "2i", 0.4628, 0.9059, 0.1466], ["H", "2i", 0.5167, 0.6071, 0.5866], ["O", "2i", 0.1035, 0.1384, 0.6861], ["O", "2i", 0.1235, 0.1687, 0.924], ["O", "2i", 0.3262, 0.9833, 0.7927], ["N", "2i", 0.1818, 0.0983, 0.8024], ["N", "2i", 0.2295, 0.9105, 0.4383], ["N", "2i", 0.2441, 0.5359, 0.1669], ["N", "2i", 0.3456, 0.6248, 0.3699], ["N", "2i", 0.384, 0.8202, 0.1126], ["N", "2i", 0.4329, 0.7245, 0.5719]], "relaxed_in": "r²SCAN+rVV10", "starting_structure": "a measured one from the Crystallography Open Database"}, "ground_state": {"method": "r²SCAN+rVV10", "program": "dft", "energy_above_hull_meV_per_atom": 258, "magnetic_order": "none"}, "notes_on_the_results": {"notes": ["By Löwdin's projections, N2's p orbital along the axis of Vzz holds 1.69 electrons, and the two across it 1.29 each on average; N3's p orbital along the axis of Vzz holds 1.59 electrons, and the two across it 1.17 each on average; N5's p orbital along the axis of Vzz holds 1.67 electrons, and the two across it 1.29 each on average. These counts move charge from anions to cations, so they compare only between sites with like neighbours, and to about 0.03 electron. In our tests such counts followed large changes of a gradient, but not always those of about 10%.", "Where the asymmetry is near 1, Vzz's sign and axis say little.", "The remaining notes are on the crystal's structure and ground state.", "Its volume ends 6% smaller than in the measured structure from which it began. The calculation leaves out thermal and zero-point expansion."]}, "run_times": {"this_property": ["r²SCAN+rVV10 single point with electric field gradients (50 atoms, 100 k-points): 21 s on 16 vCPUs (AMD EPYC).", "r²SCAN+rVV10 single point (50 atoms, 100 k-points): 30 s on 16 vCPUs (AMD EPYC).", "Together these used 14 vCPU-minutes."]}}